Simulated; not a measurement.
{"material": "amorphous Si₆₀Ca₂₉Mg₁₁ oxynitride with 53% N", "family": "silicate glasses and oxynitrides", "design": {"base": "Si", "second": "Ca", "second_percent": 29, "third": "Mg", "third_percent": 11, "fourth": null, "fourth_percent": 0, "nitrogen": 53}, "nominal_atomic_percent": {"Ca": 12.8, "Mg": 4.86, "N": 29.6, "O": 26.25, "Si": 26.49}, "method": "One cell of this glass, which learned potentials quenched from the melt and DFT then relaxed. One cell's values scatter about the glass's. Springs kept the hot anions from pairing. So fast a quench leaves more disorder than a real glass has, and the composition may really crystallise or unmix. VASP then calculated the cells in r²SCAN+rVV10 at one k-point, without spin. A cell counts as relaxed if no force is over 0.15 eV/Å. A learned potential proposes how the ions follow a strain or a field, and directions in which it slides are pinned. That can leave one cell's modulus a fifth too high. The moduli are Voigt's averages, an upper bound. Neighbours are counted within 1.32 times the cation's usual distance to its three nearest anions, and their means are over the cations. The mean bond length averages each kind of bond's median. The formation energy is from the elements' crystals and molecules, whose runs had their own cutoff and k-meshes, with no correction. The electrons' responses are plain r²SCAN's. The spectrum is of independent electrons on a finer mesh, with the empty bands raised by HSE06's shift. Tauc's line is fitted where α is 30,000 to 200,000 per cm, and no gap is given where it ends well below the cells' lowest transitions. The index is at 633 nm, from ε∞ in a finite field, with that spectrum's dispersion.", "check_against_measurements": {"summary": "Against measurements on dense films and bulk glasses of oxides and oxynitrides, this method's mean error, and its root-mean-square error in a change, were: density 1% low and 5% (45 cases); Young's modulus 18% low and 21% (29 cases); index 1% high and 3% (34 cases); dielectric constant κ 3% low and 37% (76 cases); Tauc gap 13% low and 23% (31 cases, and 1 with no value). Over amorphous materials of all sorts, they were 1% high and 2% for 50 bond lengths, and 1% high and 13% for 53 coordination numbers. No formation energy or thermal conductivity was compared.", "properties": {"density": {"bar": "met", "least_change_taken_as_resolved": "12%"}, "Young's modulus": {"bar": "missed, with an error in a change of 21% (23% among films), against a bar of 11% and 64% for predicting no change", "least_change_taken_as_resolved": "26%"}, "refractive index": {"bar": "missed, with an error in a change of 4.1% among films, against a bar of 3.5% and 19% for predicting no change", "least_change_taken_as_resolved": "7%"}, "dielectric constant κ": {"bar": "missed, with an error in a change of 37% (45% among films), against a bar of 15% and 90% for predicting no change", "least_change_taken_as_resolved": "45%"}, "Tauc gap": {"bar": "missed, with an error in a change of 23%, against a bar of 9% and 39% for predicting no change", "least_change_taken_as_resolved": "26%"}, "mean bond length": {"bar": "missed, with an error in a change of 2.7% among films, against a bar of 2% and 22% for predicting no change", "least_change_taken_as_resolved": "4%"}, "mean coordination number": {"bar": "missed, with an error in a change of 13% (15% among films), against a bar of 10% and 69% for predicting no change", "least_change_taken_as_resolved": "17%"}}}, "atoms_in_the_cell": {"Ca": 13, "Mg": 5, "N": 30, "O": 27, "Si": 27}, "density_g_per_cm3": 2.928, "youngs_modulus_gpa": 123.378, "mean_coordination": 4.644, "mean_bond_length_angstrom": 2.02, "formation_energy_ev_per_atom": -2.114, "static_dielectric_constant": 11.218, "refractive_index": 1.858, "tauc_gap_ev": 4.528, "bulk_modulus_gpa": 96.246, "shear_modulus_gpa": 47.957, "electronic_dielectric_constant": 3.36, "hse06_gap_between_levels_at_gamma_ev": 3.904, "failures": [], "structure_from_the_learned_potential": {"cubic_cell_side_angstrom": 10.86, "positions_angstrom": {"Ca": [[5.392, 7.703, 5.939], [3.302, 9.495, 8.81], [1.323, 4.761, 0.382], [0.961, 0.432, 3.69], [1.922, 3.302, 5.669], [9.541, 5.102, 5.523], [4.22, 2.181, 9.766], [4.453, 0.84, 5.211], [2.421, 6.739, 7.058], [7.856, 2.802, 10.328], [0.729, 1.248, 10.798], [6.086, 5.732, 9.519], [6.671, 7.675, 1.247]], "Mg": [[9.605, 8.673, 3.053], [10.37, 8.809, 8.372], [6.669, 0.458, 7.863], [7.626, 3.586, 3.105], [3.684, 0.048, 2.375]], "N": [[2.556, 6.617, 10.537], [3.094, 8.288, 1.88], [1.316, 5.168, 8.249], [10.231, 7.062, 7.062], [0.957, 2.541, 7.694], [2.01, 0.242, 6.197], [6.367, 3.98, 7.843], [4.937, 6.189, 0.858], [8.069, 9.967, 2.837], [3.791, 6.65, 4.164], [8.145, 0.614, 9.38], [7.931, 3.352, 5.203], [1.172, 3.082, 2.215], [5.823, 4.517, 2.829], [9.958, 6.959, 4.202], [5.609, 0.321, 3.275], [3.307, 9.615, 4.21], [7.475, 1.808, 1.696], [4.682, 8.647, 10.567], [9.632, 4.493, 2.822], [4.875, 0.629, 0.692], [10.81, 10.829, 8.303], [5.31, 4.353, 5.548], [9.932, 1.518, 2.754], [3.507, 3.584, 7.585], [10.627, 6.483, 9.901], [3.117, 4.296, 3.775], [9.203, 2.052, 7.287], [9.07, 8.694, 10.005], [6.826, 9.509, 5.307]], "O": [[1.417, 8.23, 8.632], [9.409, 10.859, 0.738], [6.118, 1.677, 6.434], [1.384, 5.546, 5.283], [10.557, 2.839, 4.881], [0.553, 9.203, 2.862], [1.947, 10.783, 1.478], [5.275, 10.773, 9.037], [6.942, 9.867, 0.26], [9.677, 4.576, 7.848], [9.69, 7.084, 1.57], [3.581, 8.804, 6.715], [2.426, 0.659, 8.966], [10.092, 2.887, 9.831], [7.902, 6.328, 10.676], [1.157, 6.029, 2.668], [3.724, 3.532, 1.352], [0.921, 8.696, 0.26], [3.133, 1.688, 3.435], [9.719, 9.213, 5.311], [1.261, 8.379, 5.621], [5.591, 8.457, 3.194], [2.205, 3.177, 10.001], [8.822, 0.696, 5.068], [8.356, 10.266, 7.242], [4.696, 6.18, 7.547], [5.88, 3.823, 0.022]], "Si": [[10.676, 5.876, 8.235], [2.486, 9.521, 5.701], [6.035, 1.01, 1.826], [10.249, 3.053, 8.233], [9.274, 7.176, 10.71], [5.402, 10.16, 10.559], [1.602, 9.19, 1.649], [3.892, 8.242, 3.376], [10.311, 6.067, 2.814], [6.585, 3.263, 6.277], [10.537, 3.041, 2.978], [1.248, 7.475, 10.058], [1.355, 0.781, 7.73], [8.437, 10.174, 10.448], [8.703, 0.609, 2.125], [6.57, 9.829, 3.657], [4.835, 4.563, 7.229], [9.123, 2.201, 5.567], [2.071, 3.699, 8.463], [10.565, 7.794, 5.562], [3.8, 7.385, 0.487], [4.726, 4.898, 4.048], [9.266, 0.542, 8.115], [5.099, 4.558, 1.265], [2.231, 5.761, 3.929], [2.781, 3.073, 2.632], [8.371, 10.086, 5.612]]}}, "structure_relaxed_by_dft": {"cubic_cell_side_angstrom": 10.851, "positions_angstrom": {"Ca": [[5.393, 7.702, 5.948], [3.28, 9.486, 8.809], [1.286, 4.741, 0.351], [0.938, 0.408, 3.714], [1.989, 3.193, 5.628], [9.659, 5.058, 5.502], [4.216, 2.187, 9.764], [4.459, 0.832, 5.205], [2.418, 6.711, 7.042], [7.851, 2.836, 10.302], [0.736, 1.241, 10.805], [6.044, 5.734, 9.521], [6.637, 7.699, 1.222]], "Mg": [[9.586, 8.663, 3.044], [10.357, 8.808, 8.363], [6.655, 0.454, 7.844], [7.636, 3.574, 3.096], [3.668, 0.062, 2.387]], "N": [[2.54, 6.602, 10.547], [3.088, 8.297, 1.885], [1.306, 5.176, 8.268], [10.213, 7.06, 7.058], [0.964, 2.549, 7.674], [2.014, 0.244, 6.21], [6.361, 3.955, 7.849], [4.923, 6.182, 0.877], [8.056, 9.969, 2.826], [3.771, 6.654, 4.181], [8.128, 0.628, 9.369], [7.959, 3.359, 5.194], [1.178, 3.086, 2.185], [5.831, 4.503, 2.829], [9.941, 6.95, 4.199], [5.594, 0.326, 3.259], [3.302, 9.623, 4.218], [7.469, 1.809, 1.681], [4.685, 8.624, 10.559], [9.637, 4.487, 2.814], [4.85, 0.631, 0.684], [10.803, 10.826, 8.313], [5.337, 4.362, 5.544], [9.936, 1.51, 2.734], [3.498, 3.592, 7.542], [10.599, 6.484, 9.901], [3.128, 4.3, 3.76], [9.212, 2.053, 7.279], [9.036, 8.691, 9.985], [6.812, 9.514, 5.304]], "O": [[1.405, 8.21, 8.622], [9.404, 10.845, 0.726], [6.14, 1.675, 6.403], [1.362, 5.481, 5.283], [10.582, 2.813, 4.86], [0.544, 9.19, 2.87], [1.934, 10.786, 1.502], [5.261, 10.754, 9.019], [6.921, 9.888, 0.271], [9.668, 4.579, 7.835], [9.668, 7.085, 1.569], [3.571, 8.777, 6.721], [2.42, 0.666, 8.98], [10.102, 2.898, 9.825], [7.875, 6.32, 10.672], [1.153, 6.031, 2.675], [3.748, 3.492, 1.36], [0.923, 8.702, 0.256], [3.101, 1.697, 3.481], [9.71, 9.21, 5.302], [1.262, 8.359, 5.619], [5.58, 8.451, 3.2], [2.227, 3.193, 9.977], [8.828, 0.691, 5.061], [8.358, 10.259, 7.242], [4.692, 6.173, 7.549], [5.868, 3.828, 0.013]], "Si": [[10.656, 5.878, 8.24], [2.484, 9.512, 5.708], [6.031, 1.002, 1.806], [10.249, 3.06, 8.221], [9.246, 7.176, 10.703], [5.379, 10.154, 10.552], [1.596, 9.185, 1.654], [3.877, 8.238, 3.389], [10.298, 6.066, 2.804], [6.61, 3.269, 6.268], [10.539, 3.031, 2.968], [1.237, 7.464, 10.059], [1.349, 0.79, 7.738], [8.415, 10.176, 10.433], [8.698, 0.614, 2.11], [6.559, 9.831, 3.651], [4.845, 4.555, 7.216], [9.132, 2.195, 5.56], [2.073, 3.711, 8.436], [10.547, 7.791, 5.557], [3.784, 7.375, 0.498], [4.738, 4.899, 4.048], [9.26, 0.551, 8.113], [5.099, 4.551, 1.273], [2.225, 5.745, 3.938], [2.777, 3.07, 2.63], [8.361, 10.08, 5.611]]}}, "run_times": ["melt and quench on the learned potential PET-MAD-S 1.6 (with VASP's single points, to correct its pressure), 6 runs (99 to 102 atoms): 7,557 to 8,608 s each on 4 vCPUs (AMD EPYC).", "r²SCAN+rVV10 relaxation in VASP, 6 runs (99 to 102 atoms): 465 to 1,894 s each on 16 vCPUs (AMD EPYC, Intel Xeon).", "r²SCAN response to a field in VASP, 4 runs (99 to 102 atoms): 676 to 1,509 s each on 16 vCPUs (AMD EPYC, Intel Xeon).", "r²SCAN+rVV10 force constants in VASP, 4 runs (99 to 102 atoms): 393 to 797 s each on 16 vCPUs (AMD EPYC, Intel Xeon).", "r²SCAN+rVV10 elastic constants in VASP, 6 runs (99 to 102 atoms): 664 to 1,036 s each on 16 vCPUs (AMD EPYC, Intel Xeon).", "HSE06 levels in VASP, 4 runs (99 to 102 atoms): 161 to 203 s each on 16 vCPUs (AMD EPYC).", "r²SCAN optical spectrum in VASP, 4 runs (99 to 102 atoms): 392 to 840 s each on 16 vCPUs (AMD EPYC, Intel Xeon)."]}